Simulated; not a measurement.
{"formula": "Li4CrVO6", "space_group": "C2", "property": "relaxed structure and formation energy", "method": {"name": "r²SCAN+U (U = 1 eV on Cr and 1 eV on V)", "program": "dft", "known_error": "On oxides and halides with a U in our tests, it missed measured formation enthalpies by 0.03 eV per atom and volumes by 1% on average. Its competing phases and elements may have used any of our builds. Put on one zero, their energies agreed within 0.13 meV per atom in nine of ten, but about one magnetic run in fifty ended in another state."}, "notes": ["A learned potential took the relaxation's first steps, and DFT finished it. No distortion of lower symmetry was looked for, except any that an order of spins or orbitals brings, so the crystal may be unstable against one.", "The hull is built from a list of measured and predicted phases of these elements, in the same method. Most of those were relaxed by a learned potential and then loosely by DFT, which in a few left the potential's cell as it was.", "The energies of the metals with a U, and of O₂, F₂ and Cl₂, each have a shift that is fitted to measured formation enthalpies.", "A label such as Li1 counts that element's sites, in the structure's order.", "The formation energy is relative to bcc Li, Cr's fitted energy, V's fitted energy and O₂'s fitted energy.", "Our list of phases has no other structure of this formula, so none was compared.", "In our tests on oxides, the gap in r²SCAN with a U missed measured ones by 0.5 eV on average, and was about as often too wide as too narrow.", "r²SCAN+U can choose the wrong magnetic order, or give one to a crystal that really has none."], "caution": "Some of these results are doubtful; see the notes after them.", "structure": {"cell": {"a": 4.977, "b": 8.608, "c": 5.013, "beta": 109.6}, "sites": [["Li", "2a", 0, 0, 0], ["Li", "2a", 0, 0.3198, 0], ["Li", "2a", 0, 0.6551, 0], ["Li", "2b", 0, 0.1584, 0.5], ["Cr", "2b", 0, 0.8256, 0.5], ["V", "2b", 0, 0.4905, 0.5], ["O", "4c", 0.2209, 0.653, 0.7297], ["O", "4c", 0.2357, 0.4848, 0.2754], ["O", "4c", 0.244, 0.341, 0.7269]], "relaxed_in": "r²SCAN+U (U = 1 eV on Cr and 1 eV on V)", "before_relaxation": {"source": "a calculated one from the Open Quantum Materials Database", "space_group": "C2", "cell": {"a": 4.988, "b": 8.63, "c": 5.01, "beta": 109.62}, "sites": [["Li", "2a", 0, 0, 0], ["Li", "2a", 0, 0.3197, 0], ["Li", "2a", 0, 0.659, 0], ["Li", "2b", 0, 0.1595, 0.5], ["Cr", "2b", 0, 0.8264, 0.5], ["V", "2b", 0, 0.492, 0.5], ["O", "4c", 0.2252, 0.653, 0.7323], ["O", "4c", 0.2352, 0.4871, 0.2723], ["O", "4c", 0.2431, 0.3398, 0.7307]]}}, "values": {"formation_energy_eV_per_atom": -2.39, "energy_above_hull_meV_per_atom": 80, "band_gap_eV": 1.21, "gap_is_direct": false, "least_direct_gap_eV": 1.25, "density_g_per_cm3": 3.72, "volume_Å3_per_atom": 8.43, "magnetic_order": "ferromagnetic", "kind_of_order_is_decided_in_this_method": false, "net_moment_μB_per_formula_unit": 3.0, "dimensions_of_bonding": 3, "is_polar": true, "nearest_neighbours_Å": {"V–O": 1.87, "Cr–O": 1.97, "Li–O": 2.01}, "neighbours": {"Li1, Li2 and Li3": "6 O at 2.01 to 2.21 Å [LiO₆ octahedron, angles 80 to 100°]", "Li4": "6 O (2 at 2.06 and 4 at 2.08 Å) [LiO₆ octahedron, angles 82 to 96°]", "Cr": "6 O (4 at 1.97 and 2 at 1.98 Å) [CrO₆ octahedron, angles 81 to 93°]", "V": "6 O (2 at 1.87, 2 at 1.88 and 2 at 1.91 Å) [VO₆ octahedron, angles 86 to 93°]", "O1, O2 and O3": "1 V at 1.87 to 1.91 Å, 1 Cr at 1.97 to 1.98 Å and 4 Li at 2.01 to 2.21 Å"}, "shortest_distances_of_other_pairs_Å": {"Li–Li": 2.75, "Li–V": 2.86, "Cr–V": 2.86, "Li–Cr": 2.87}, "lowest_mixture_of_other_formulas": [{"formula": "Li3VO4", "space_group": "Pmn2_1", "share_of_atoms": 0.667, "formation_energy_eV_per_atom": -2.5, "structure_is_from": "the Materials Project"}, {"formula": "LiCrO2", "space_group": "R-3m", "share_of_atoms": 0.333, "formation_energy_eV_per_atom": -2.41, "structure_is_from": "the Materials Project"}], "energy_above_that_mixture_meV_per_atom": 80}, "notes_on_the_results": {"notes": ["Through their 6 O, Li1 to Li3 each share edges with 8 Li, 2 Cr and 2 V, and corners with 2 Li (Li–O–Li 171 to 172°), 2 Cr and 2 V. Through its 6 O, Li4 shares edges with 6 Li, 3 Cr and 3 V, and corners with 6 Li (Li–O–Li 171 to 172°). Through its 6 O, Cr shares edges with 9 Li and 3 V, and corners with 6 Li. Through its 6 O, V shares edges with 9 Li and 3 Cr, and corners with 6 Li.", "The magnetic order is undecided, since the lowest states are too close to rank with confidence.", "The gap depends on the order: in r²SCAN+U and on the same k-points, another state, with opposed spins and no net moment, has a gap that is 0.14 eV wider.", "Occupations of the d shells' natural orbitals, out of 1 for each spin, with U = 1 eV on Cr and 1 eV on V: Cr, majority 0.98 × 2, 0.97, 0.32, 0.31 and minority 0.25 × 2, 0.11 × 2, 0.10; V, majority 0.40 × 2, 0.29, 0.28 × 2 and minority 0.39 × 2, 0.25, 0.24 × 2.", "The band gap is indirect, from the zone-boundary point k = (0, 1, 0) to a point near k = (0.38, 1, −0.38). Both edges of the gap belong to the majority spin. The least direct gap within one spin lies at a point near k = (0.28, 1, −0.19). Here k is in the reciprocal axes of the conventional cell."]}, "run_times": {"relaxation_and_ground_state": ["The learned potential PET-OMat, first guess at the structure, which DFT may not use (12 atoms): 7 s on 4 vCPUs (AMD EPYC).", "r²SCAN+U single point, 7 runs: from 8 s (12 atoms, 63 k-points, light settings) to 19 s (24 atoms, 32 k-points, spin-polarised, light settings) on 4 vCPUs (Intel Xeon), summing to 86 s.", "r²SCAN+U single point, 7 runs (spin-polarised): from 7 s (24 atoms, 32 k-points, light settings) to 66 s (48 atoms, 128 k-points) on 16 vCPUs (Intel Xeon), summing to 2.5 min.", "r²SCAN+U relaxation (12 atoms, 100 k-points, spin-polarised, 7 steps): 8 s on 16 vCPUs (Intel Xeon).", "r²SCAN+U single point with band energies, 3 runs (12 atoms, 8×8×8 k-mesh, spin-polarised): from 20 s (bands at 194 k-points) to 30 s (bands at 56 k-points) on 16 vCPUs (Intel Xeon), summing to 73 s.", "Together these used 68 vCPU-minutes."]}}